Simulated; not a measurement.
{"formula": "CdBr2", "space_group": "R-3m", "property": "large polarons", "method": {"name": "r²SCAN+rVV10, by Fröhlich's model and Feynman's solution of it, from the band masses, the Born charges and the vibrations at Γ, with the response to a field in r²SCAN", "program": "dft", "known_error": "In our tests on six simple semiconductors and halides, the electrons' coupling lay within 20% of the value that follows from measurements in five (listed by Devreese, arXiv:cond-mat/0004497) and was half of it in CuCl (whose measured phonon we took from memory), and holes, edges of d or f bands and compounds of Pb, Bi or Po weren't tested."}, "notes": ["Spin–orbit coupling is left out. Where an edge is made of the levels of Br, other than s levels, it can change that carrier's mass severalfold, and the other values change with the mass.", "Masses are in electron masses, at the polar phonons' energy from each band edge, and α is the Fröhlich coupling. The model leaves out short-range forces, which can trap a carrier whatever its α.", "Here k is in the reciprocal vectors of the cell that is given.", "The remaining notes are on the crystal's structure and ground state.", "The gap of a halide in r²SCAN+rVV10 is typically 25 to 35% too narrow, by our tests."], "caution": "Some of these results are doubtful; see the notes after them.", "values": {"electron_frohlich_coupling": 1.65, "electron_polaron_binding_meV": 34, "electron_polaron_mass_m_e": 0.38, "hole_frohlich_coupling": null, "hole_polaron_binding_meV": null, "hole_polaron_mass_m_e": null, "mean_longitudinal_polar_phonon_meV": 20}, "structure": {"cell": {"a": 3.98, "c": 37.706}, "sites": [["Cd", "3a", 0, 0, 0], ["Cd", "3b", 0, 0, 0.5], ["Br", "6c", 0, 0, 0.1251], ["Br", "6c", 0, 0, 0.2918]], "relaxed_in": "r²SCAN+rVV10", "starting_structure": "a calculated one from the Open Quantum Materials Database"}, "ground_state": {"method": "r²SCAN+rVV10", "program": "dft", "energy_above_hull_meV_per_atom": 0, "magnetic_order": "none"}, "notes_on_the_results": {"notes": ["ε∞ is 3.85 and ε₀ is 7.47, and 1/ε∞ − 1/ε₀, as a mean over directions, is 0.120. The longitudinal polar modes that screen most lie between 17 and 22 meV.", "Electrons, at Γ: the conductivity mass is 0.28, and α uses ⟨√m⟩² = 0.28. Summed over the polar modes, α is 1.65, and with a mean phonon of 20 meV the length √(ħ/2mω) is 25.8 Å. The polaron is bound by 34.4 meV, and its mass is 0.38.", "Holes, at Γ: the conductivity mass is 2.5, and α uses ⟨√m⟩² = 3.1, over 2 bands. Summed over the polar modes, α is 5.44, and with a mean phonon of 20 meV the length √(ħ/2mω) is 7.8 Å. The polaron is bound by 121 meV, and its mass is 17. With the band's anisotropy, the coupling is taken to add to the polaron's mass as α = 5.96 would in a round band. The bands' mixing, which is left out, would make the polaron heavier. By direction and band, the masses run from about 0.45 to 30 or more, so one mass stands for them only roughly. The polaron's mass is unsure, since at so strong a coupling it rises steeply with any error in α, and the carrier may trap itself. None of these numbers for the holes counts as a value, since in r²SCAN+rVV10 another valley at a point near k = (0.14, 0.14, 0), or a flat stretch of the band, lies within 0.05 eV of their edge, and the model leaves that out.", "The lowest vibration at Γ, at 19 cm⁻¹, is too near zero to tell whether the crystal would distort."]}, "run_times": {"this_property": ["r²SCAN+rVV10 finite-difference Γ-point phonons with their ground state (6 atoms, 64 k-points): 19 s on 16 vCPUs (Intel Xeon).", "r²SCAN DFPT permittivity and Born charges with their ground state (6 atoms, 64 k-points, further k-points of its own for the field's response): 38 s on 4 vCPUs (Intel Xeon).", "r²SCAN+rVV10 single point with band energies, 4 runs (6 atoms, 64 k-points): from 6 s (bands at 16 k-points) to 12 s (bands at 56 k-points) on 4 vCPUs (Intel Xeon), summing to 34 s.", "Together these used 9.9 vCPU-minutes."]}}